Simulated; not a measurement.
{"formula": "KPF6", "space_group": "R-3", "property": "orbital make-up of the electronic states", "method": {"name": "r²SCAN, with Löwdin's projections of the states", "program": "our DFT code", "known_error": "In our tests on 61 crystals, our DFT code and VASP agreed within 0.05 eV on a centre and 1 point on a share nine times in ten, but another choice of orbitals often changes a share by 10 to 60% of itself, and typically moves a centre by 0.1 eV, or by 0.3 for an early metal's d and 0.7 for a metal's p."}, "notes": ["Our DFT code projects the states on free atoms' orbitals, made orthogonal by Löwdin's method, and our own script averages over energy, so counts and shares are approximate.", "A shell's centre is the mean energy of the middle 80% of its filled states, over all its element's atoms, and its marks are the means around their 10% and 90% points. Its count includes its share of the bonds, so a formally empty shell has one too.", "What a shell has below the lowest energy that is counted, as in the 2s bands of N, O and F, is left out, so its count can be short.", "Energies are from the valence-band top, and states are counted down to −12 eV, or −17 for K 3p. A shell may have gaps between its marks, so its centre is a mean and needn't be a level. Weight in a distant band can pull a mark far out, and the centre too.", "The shares of the highest filled and the lowest empty state are means over any states that are degenerate with them. Those within 0.3 eV can differ, since a flatter band nearby can outweigh that state.", "The remaining notes are on the crystal's structure and ground state.", "The gap of a halide in r²SCAN is typically 25 to 35% too narrow, by our tests."], "caution": "Some of these results are doubtful; see the notes after them.", "values": {"filled_shells": {"K 3p": {"electrons_per_atom": 6.0, "centre_eV": -9.04, "lower_mark_eV": -9.1, "upper_mark_eV": -8.8}, "P 3p": {"electrons_per_atom": 0.8, "centre_eV": -5.36, "lower_mark_eV": -5.5, "upper_mark_eV": -5.2}, "F 2p": {"electrons_per_atom": 5.6, "centre_eV": -2.24, "lower_mark_eV": -5.6, "upper_mark_eV": -0.3}}, "shares_within_0.3_eV_of_the_valence_band_top_percent": {"F 2p": 100}, "shares_within_0.3_eV_of_the_conduction_band_bottom_percent": {"F 2p": 10, "the rest": 90}, "shares_of_the_highest_filled_state_percent": {"F 2p": 100}, "shares_of_the_lowest_empty_state_percent": {"F 2p": 9, "the rest": 91}}, "structure": {"cell": {"a": 7.142, "c": 7.031}, "sites": [["K", "3a", 0, 0, 0], ["P", "3b", 0, 0, 0.5], ["F", "18f", 0.0707, 0.2092, 0.6337]], "relaxed_in": "r²SCAN", "starting_structure": "a calculated one from the Materials Project"}, "ground_state": {"method": "r²SCAN", "program": "our DFT code", "energy_above_hull_meV_per_atom": 0, "magnetic_order": "none"}, "notes_on_the_results": {"notes": ["The highest energy at which K 3p holds most of the states is −8.97 eV, and the next band begins 0.40 eV above that.", "The rest of the states lies in shells that aren't named, such as most elements' outer s, or in no orbital, as between the atoms. At the conduction-band bottom it is so large that the named shells are a poor description. Most metals' empty p shells aren't projected on, so their neighbours' counts and shares take in part of that weight."]}, "run_times": {"this_property": ["Our DFT code, r²SCAN single point with density of states (8 atoms, 6×6×6 k-mesh, 12×12×12 k-mesh for the density of states): 10 s on 16 vCPUs (Intel Xeon)."]}}